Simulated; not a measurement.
{"formula": "AuAsO4", "space_group": "Cc", "property": "band gap", "method": {"name": "HSE06, without phonons or spin–orbit coupling, but for the values that name the coupling", "program": "dft", "known_error": "In our one test on a compound with trivalent Cu, Ag or Au, the mixed-valent AgO, HSE06's gap was a few tenths of an eV narrower than the measured one, though it often overstates other metals' gaps between d levels."}, "notes": ["If this gap lies between the filled and the empty d levels of Au, excitations within that shell can absorb light far below it.", "HSE06's band edges were sought on its k-mesh, at points where the ground state's bands lie at or near their edges, and where its own levels pointed to a narrower gap. So a place that symmetry doesn't fix is usually taken from those bands, and is only rough.", "The change that spin–orbit coupling makes to the gap is from HSE06 made self-consistent with it.", "Coordinates of k are in the reciprocal axes of the conventional cell."], "values": {"band_gap_eV": 3.55, "gap_type": "indirect, but nearly direct", "valence_top_at": "zone-boundary point k = (0.5, 0.5, −0.5)", "conduction_bottom_at": "near k = (0.46, 0, 0.3)", "least_direct_gap_eV": 3.56, "least_direct_gap_at": "zone-boundary point k = (0.5, 0.5, −0.5)", "band_gap_with_spin_orbit_eV": 3.48, "gap_type_with_spin_orbit": "indirect", "least_direct_gap_with_spin_orbit_eV": 3.54}, "structure": {"cell": {"a": 5.704, "b": 10.562, "c": 6.196, "beta": 108.62}, "sites": [["Au", "4a", 0, 0.1359, 0], ["As", "4a", 0.0888, 0.3356, 0.6276], ["O", "4a", 0.1032, 0.186, 0.7331], ["O", "4a", 0.1431, 0.3192, 0.3693], ["O", "4a", 0.3508, 0.0771, 0.1499], ["O", "4a", 0.3635, 0.416, 0.7504]], "relaxed_in": "r²SCAN+rVV10", "starting_structure": "a calculated one from the Alexandria database"}, "ground_state": {"method": "r²SCAN+rVV10", "program": "dft", "energy_above_hull_meV_per_atom": 102, "band_gap_eV": 2.21, "band_gap_with_spin_orbit_eV": 2.14, "magnetic_order": "none"}, "notes_on_the_results": {"notes": ["In hindsight, the test on AgO probably shows no error of HSE06's.", "The remaining notes are on the crystal's structure and ground state.", "The crystal lies 102 meV per atom above another structure of this formula, one from the Materials Project in space group C2/c."]}, "run_times": {"this_property": ["HSE06 single point with band energies, 2 runs (12 atoms): 13 s (3×3×3 k-mesh, bands at 3 k-points) and 44 s (4×4×4 k-mesh, bands at 1 k-point) on 16 vCPUs (Intel Xeon).", "HSE06+SOC single point with band energies (12 atoms, 3×3×3 k-mesh, bands at 3 k-points): 77 s on 16 vCPUs (AMD EPYC).", "Together these used 36 vCPU-minutes."]}}